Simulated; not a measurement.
{"formula": "CsZn2ScBr8", "space_group": "R-3", "property": "band gap", "method": {"name": "HSE06, without phonons or spin–orbit coupling, but for the values that name the coupling", "program": "dft", "known_error": "In our tests on 31 oxides and halides of Zn, Cd, Ga, In, Ge, Sn or Sb, HSE06's gap was nearly always narrower than the measured one, by 0.55 eV on average."}, "notes": ["HSE06's band edges were sought on its k-mesh, at points where the ground state's bands lie at or near their edges, and where its own levels pointed to a narrower gap. So a place that symmetry doesn't fix is usually taken from those bands, and is only rough.", "Coordinates of k are in the reciprocal axes of the conventional cell."], "caution": "The crystal's structure or ground state is in some doubt; see the notes after the results.", "values": {"band_gap_eV": 3.56, "gap_type": "indirect", "valence_top_at": "near k = (0.33, 0.36, 0.17)", "conduction_bottom_at": "zone-boundary point k = (0, 0.5, 1)", "least_direct_gap_eV": 3.63, "least_direct_gap_at": "near k = (0.2, 0.41, 0.16)", "band_gap_with_spin_orbit_eV": 3.48}, "structure": {"cell": {"a": 6.629, "c": 28.671}, "sites": [["Cs", "3a", 0, 0, 0], ["Zn", "6c", 0, 0, 0.2482], ["Sc", "3b", 0, 0, 0.5], ["Br", "6c", 0, 0, 0.3293], ["Br", "18f", -0.0006, 0.3477, 0.22]], "relaxed_in": "r²SCAN+rVV10", "starting_structure": "a calculated one from the Alexandria database"}, "ground_state": {"method": "r²SCAN+rVV10", "program": "dft", "energy_above_hull_meV_per_atom": 39, "band_gap_eV": 2.6, "magnetic_order": "none"}, "notes_on_the_results": {"notes": ["The gap with spin–orbit coupling is HSE06's, less the 0.08 eV that the coupling takes from the gap in r²SCAN on this structure.", "The remaining notes are on the crystal's structure and ground state.", "The crystal's relaxation moved far from the starting structure."]}, "run_times": {"this_property": ["HSE06 single point with band energies (12 atoms, 32 k-points, bands at 3 k-points): 13 s on 16 vCPUs (AMD EPYC).", "r²SCAN single point, 2 runs (12 atoms): 8 s (108 k-points) and 14 s (32 k-points) on 4 vCPUs.", "r²SCAN single point with band energies, 2 runs (12 atoms, 32 k-points): 9 s (bands at 59 k-points) and 13 s (bands at 51 k-points) on 16 vCPUs (Intel Xeon).", "r²SCAN single point with band energies (12 atoms, 32 k-points, bands at 30 k-points): 15 s on 4 vCPUs (Intel Xeon).", "r²SCAN+SOC single point with band energies (12 atoms, 32 k-points, with a search for the band edges over many further k-points): 8 s on 16 vCPUs (Intel Xeon).", "Together these used 14 vCPU-minutes.", "Of these, the runs added for a study of the band edges with spin–orbit coupling (methods run: r²SCAN, r²SCAN+SOC) used 10 vCPU-minutes.", "A calculation may also rest on runs that weren't added for it."]}}